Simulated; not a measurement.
{"series": "Ions by the loss of H from MHBr3, in the gas", "what_changes": "the central atom, M", "about": "These values are gathered from the members' own records, and the series may have further members that aren't given here. A pair of members is compared in the methods that have both. The methods disagree on it if two put it in opposite orders, each by more than any stated margin, and it's otherwise too close to tell if one is within that margin. Signs are counted likewise. A percentage is null where the mean size is within the margin. Agreement between methods doesn't show that they're right.", "quantities": [{"quantity": "the threshold at 0 K of dissociative attachment, with the electron on what is lost, in eV", "methods_and_checks": ["A threshold is the least energy that an electron has to bring for the parts at rest, with no barrier or resonance calculated, and a negative one means that the step gives out energy. Single points in PySCF, in a triple-zeta basis with diffuse functions (quadruple zeta for CCSD(T)), on ωB97X-D3(BJ) structures, with a shared spin–orbit shift and, unless the value is vertical, zero-point energy. A member may never have been made. Each ion has the lowest form that any start reached. Other isomers weren't searched for, and may lie lower. Thresholds of attachment aren't checked against measurements."], "members": [{"member": "e⁻ + CHBr3 → CBr3 + H⁻", "ωB97M-V": 3.22, "PBE0-D3(BJ)": 3.2, "r²SCAN-D4": 3.05, "B2GP-PLYP-D3(BJ)": 3.37, "CCSD(T)": 3.25}, {"member": "e⁻ + SiHBr3 → SiBr3 + H⁻", "ωB97M-V": 2.99, "PBE0-D3(BJ)": 2.93, "r²SCAN-D4": 2.83, "B2GP-PLYP-D3(BJ)": 3.12, "CCSD(T)": 3.04}, {"member": "e⁻ + GeHBr3 → GeBr3 + H⁻", "ωB97M-V": 2.36, "PBE0-D3(BJ)": 2.41, "r²SCAN-D4": 2.3, "B2GP-PLYP-D3(BJ)": 2.57, "CCSD(T)": 2.51}, {"member": "e⁻ + SnHBr3 → SnBr3 + H⁻", "ωB97M-V": 2.06, "PBE0-D3(BJ)": 2.08, "r²SCAN-D4": 1.97, "B2GP-PLYP-D3(BJ)": 2.19, "CCSD(T)": 2.14}], "agreement": {"margin": 0.05, "all methods": {"on_each_member's_sign": {"agree": 4, "disagree": 0}, "on_each_pair's_order": {"agree": 6, "disagree": 0}}, "PBE0-D3(BJ) against ωB97M-V": {"on_each_member's_sign": {"agree": 4, "disagree": 0}, "on_each_pair's_order": {"agree": 6, "disagree": 0}, "mean_difference": -0.0025, "mean_absolute_difference_as_percent_of_the_mean_size": 1.4, "mean_absolute_difference_in_changes_between_members_as_percent_of_their_mean_size": 9.0}, "r²SCAN-D4 against ωB97M-V": {"on_each_member's_sign": {"agree": 4, "disagree": 0}, "on_each_pair's_order": {"agree": 6, "disagree": 0}, "mean_difference": -0.12, "mean_absolute_difference_as_percent_of_the_mean_size": 4.5, "mean_absolute_difference_in_changes_between_members_as_percent_of_their_mean_size": 9.7}, "B2GP-PLYP-D3(BJ) against ωB97M-V": {"on_each_member's_sign": {"agree": 4, "disagree": 0}, "on_each_pair's_order": {"agree": 6, "disagree": 0}, "mean_difference": 0.155, "mean_absolute_difference_as_percent_of_the_mean_size": 5.8, "mean_absolute_difference_in_changes_between_members_as_percent_of_their_mean_size": 6.3}, "CCSD(T) against ωB97M-V": {"on_each_member's_sign": {"agree": 4, "disagree": 0}, "on_each_pair's_order": {"agree": 6, "disagree": 0}, "mean_difference": 0.0775, "mean_absolute_difference_as_percent_of_the_mean_size": 2.9, "mean_absolute_difference_in_changes_between_members_as_percent_of_their_mean_size": 9.5}}}, {"quantity": "the threshold at 0 K of dissociative ionisation, in eV", "methods_and_checks": ["A threshold is the least energy that an electron has to bring for the parts at rest, with no barrier or resonance calculated, and a negative one means that the step gives out energy. Single points in PySCF, in a triple-zeta basis with diffuse functions (quadruple zeta for CCSD(T)), on ωB97X-D3(BJ) structures, with a shared spin–orbit shift and, unless the value is vertical, zero-point energy. A member may never have been made. Each ion has the lowest form that any start reached. Other isomers weren't searched for, and may lie lower. The check that follows covers only the members that are marked as within it. On 16 measured thresholds of dissociative ionisation (of halomethanes, three hydrides and three carbonyls), ωB97M-V is off by a mean of 0.25 eV (2.1%), which passes the limit of 3% that was set beforehand, as do its trends."], "members": [{"member": "e⁻ + CHBr3 → CBr3⁺ + H + 2 e⁻", "note": "It's within the check.", "ωB97M-V": 11.76, "PBE0-D3(BJ)": 11.6, "r²SCAN-D4": 11.51, "B2GP-PLYP-D3(BJ)": 11.62, "CCSD(T)": 11.8}, {"member": "e⁻ + SiHBr3 → SiBr3⁺ + H + 2 e⁻", "ωB97M-V": 11.29, "PBE0-D3(BJ)": 11.2, "r²SCAN-D4": 11.22, "B2GP-PLYP-D3(BJ)": 11.19, "CCSD(T)": 11.34}, {"member": "e⁻ + GeHBr3 → GeBr3⁺ + H + 2 e⁻", "ωB97M-V": 11.25, "PBE0-D3(BJ)": 11.13, "r²SCAN-D4": 11.18, "B2GP-PLYP-D3(BJ)": 11.14, "CCSD(T)": 11.29}, {"member": "e⁻ + SnHBr3 → SnBr3⁺ + H + 2 e⁻", "ωB97M-V": 11.08, "PBE0-D3(BJ)": 10.93, "r²SCAN-D4": 10.99, "B2GP-PLYP-D3(BJ)": 10.93, "CCSD(T)": 11.08}], "agreement": {"margin": 0.05, "all methods": {"on_each_member's_sign": {"agree": 4, "disagree": 0}, "on_each_pair's_order": {"agree": 5, "disagree": 0, "too_close_to_tell": 1}}, "PBE0-D3(BJ) against ωB97M-V": {"on_each_member's_sign": {"agree": 4, "disagree": 0}, "on_each_pair's_order": {"agree": 5, "disagree": 0, "too_close_to_tell": 1}, "mean_difference": -0.13, "mean_absolute_difference_as_percent_of_the_mean_size": 1.1, "mean_absolute_difference_in_changes_between_members_as_percent_of_their_mean_size": 11.5}, "r²SCAN-D4 against ωB97M-V": {"on_each_member's_sign": {"agree": 4, "disagree": 0}, "on_each_pair's_order": {"agree": 5, "disagree": 0, "too_close_to_tell": 1}, "mean_difference": -0.12, "mean_absolute_difference_as_percent_of_the_mean_size": 1.1, "mean_absolute_difference_in_changes_between_members_as_percent_of_their_mean_size": 26.9}, "B2GP-PLYP-D3(BJ) against ωB97M-V": {"on_each_member's_sign": {"agree": 4, "disagree": 0}, "on_each_pair's_order": {"agree": 5, "disagree": 0, "too_close_to_tell": 1}, "mean_difference": -0.125, "mean_absolute_difference_as_percent_of_the_mean_size": 1.1, "mean_absolute_difference_in_changes_between_members_as_percent_of_their_mean_size": 8.7}, "CCSD(T) against ωB97M-V": {"on_each_member's_sign": {"agree": 4, "disagree": 0}, "on_each_pair's_order": {"agree": 5, "disagree": 0, "too_close_to_tell": 1}, "mean_difference": 0.0325, "mean_absolute_difference_as_percent_of_the_mean_size": 0.3, "mean_absolute_difference_in_changes_between_members_as_percent_of_their_mean_size": 7.2}}}, {"quantity": "the threshold at 0 K of dissociative attachment, with the electron on what remains, in eV", "methods_and_checks": ["A threshold is the least energy that an electron has to bring for the parts at rest, with no barrier or resonance calculated, and a negative one means that the step gives out energy. Single points in PySCF, in a triple-zeta basis with diffuse functions (quadruple zeta for CCSD(T)), on ωB97X-D3(BJ) structures, with a shared spin–orbit shift and, unless the value is vertical, zero-point energy. A member may never have been made. Each ion has the lowest form that any start reached. Other isomers weren't searched for, and may lie lower. Thresholds of attachment aren't checked against measurements."], "members": [{"member": "e⁻ + CHBr3 → CBr3⁻ + H", "ωB97M-V": 1.69, "PBE0-D3(BJ)": 1.62, "r²SCAN-D4": 1.46, "B2GP-PLYP-D3(BJ)": 1.63, "CCSD(T)": 1.59}, {"member": "e⁻ + SiHBr3 → SiBr3⁻ + H", "ωB97M-V": 0.55, "PBE0-D3(BJ)": 0.53, "r²SCAN-D4": 0.61, "B2GP-PLYP-D3(BJ)": 0.58, "CCSD(T)": 0.64}, {"member": "e⁻ + GeHBr3 → GeBr3⁻ + H", "ωB97M-V": -0.74, "PBE0-D3(BJ)": -0.74, "r²SCAN-D4": -0.73, "B2GP-PLYP-D3(BJ)": -0.72, "CCSD(T)": -0.63}, {"member": "e⁻ + SnHBr3 → SnBr3⁻ + H", "ωB97M-V": -1.19, "PBE0-D3(BJ)": -1.25, "r²SCAN-D4": -1.25, "B2GP-PLYP-D3(BJ)": -1.34, "CCSD(T)": -1.2}], "agreement": {"margin": 0.05, "all methods": {"on_each_member's_sign": {"agree": 4, "disagree": 0}, "on_each_pair's_order": {"agree": 6, "disagree": 0}}, "PBE0-D3(BJ) against ωB97M-V": {"on_each_member's_sign": {"agree": 4, "disagree": 0}, "on_each_pair's_order": {"agree": 6, "disagree": 0}, "mean_difference": -0.0375, "mean_absolute_difference_as_percent_of_the_mean_size": 3.6, "mean_absolute_difference_in_changes_between_members_as_percent_of_their_mean_size": 2.5}, "r²SCAN-D4 against ωB97M-V": {"on_each_member's_sign": {"agree": 4, "disagree": 0}, "on_each_pair's_order": {"agree": 6, "disagree": 0}, "mean_difference": -0.055, "mean_absolute_difference_as_percent_of_the_mean_size": 8.6, "mean_absolute_difference_in_changes_between_members_as_percent_of_their_mean_size": 9.5}, "B2GP-PLYP-D3(BJ) against ωB97M-V": {"on_each_member's_sign": {"agree": 4, "disagree": 0}, "on_each_pair's_order": {"agree": 6, "disagree": 0}, "mean_difference": -0.04, "mean_absolute_difference_as_percent_of_the_mean_size": 6.2, "mean_absolute_difference_in_changes_between_members_as_percent_of_their_mean_size": 6.2}, "CCSD(T) against ωB97M-V": {"on_each_member's_sign": {"agree": 4, "disagree": 0}, "on_each_pair's_order": {"agree": 6, "disagree": 0}, "mean_difference": 0.0225, "mean_absolute_difference_as_percent_of_the_mean_size": 7.4, "mean_absolute_difference_in_changes_between_members_as_percent_of_their_mean_size": 7.4}}}]}